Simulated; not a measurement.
{"formula": "TbCuS2", "space_group": "P2_1/c", "property": "elastic stiffness", "method": {"name": "r²SCAN, from the stresses under strains of about 1% with the atoms relaxed, at 0 K", "program": "our DFT code", "known_error": "In our tests of r²SCAN on semiconductors and insulators without moments, the bulk modulus was typically 6% from the measured one (167 crystals), and the shear modulus 4%, mostly too high (57)."}, "notes": ["The constants are the independent ones, in Voigt's notation, with x along a and y in the plane of a and b.", "The first three moduli are a polycrystal's, as Hill's means of Reuss's and Voigt's bounds, and they give the sound speeds and the Debye temperature. The hydrostatic bulk modulus is a single crystal's, in the limit of zero pressure. The minimum conductivity is Cahill's estimate of what vibrations alone would carry in the same solid fully disordered, at high temperature, and isn't the crystal's.", "An elastically stable crystal can still have unstable vibrations.", "With 4f held in the core, any softening from those electrons' order or their response to a strain is left out. In our tests on 19 such crystals of trivalent lanthanides, eight of them elements, the bulk modulus was typically 4% from the measured one.", "The remaining notes are on the crystal's structure and ground state.", "Tb is calculated as trivalent, with its 4f electrons held in the core, so their moment and levels are left out. Its PAW file is pslibrary's, regenerated with an added f projector that was set by agreement with VASP.", "r²SCAN puts Cu's and Ag's filled d levels too high, so such a compound's gap is typically 0.6 to 1.1 eV too narrow, and can close."], "caution": "The crystal's structure or ground state is in some doubt; see the notes after the results.", "structure": {"cell": {"a": 6.382, "b": 7.006, "c": 6.731, "beta": 97.46}, "sites": [["Tb", "4e", 0.1932, 0.0492, 0.3019], ["Cu", "4e", 0.4174, 0.6574, 0.4459], ["S", "4e", 0.0762, 0.7266, 0.4975], ["S", "4e", 0.4108, 0.115, 0.7198]], "relaxed_in": "r²SCAN", "starting_structure": "a measured one from the Crystallography Open Database"}, "values": {"bulk_modulus_GPa": 88.2, "shear_modulus_GPa": 45.9, "young_modulus_GPa": 117, "poisson_ratio": 0.28, "elastically_stable": true, "elastic_constants_GPa": {"C11": 124, "C12": 60.0, "C13": 60.4, "C22": 180, "C23": 57.7, "C33": 141, "C44": 49.0, "C55": 41.0, "C66": 56.2, "C15": 6.5, "C25": -0.2, "C35": -7.8, "C46": -4.5}, "density_g_per_cm3": 6.38, "hydrostatic_bulk_modulus_GPa": 87.3, "bulk_modulus_bounds_GPa": [87.3, 89.1], "shear_modulus_bounds_GPa": [44.7, 47.1], "universal_anisotropy_index": 0.29, "bulk_over_shear_modulus": 1.92, "young_moduli_along_x_y_z_GPa": [88.3, 143, 104], "linear_compressibilities_along_x_y_z_per_TPa": [4.86, 2.69, 3.9], "longitudinal_sound_speed_km_per_s": 4.84, "transverse_sound_speed_km_per_s": 2.68, "mean_sound_speed_km_per_s": 2.99, "debye_temperature_K": 335, "minimum_lattice_thermal_conductivity_W_per_m_K": 0.81}, "ground_state": {"method": "r²SCAN", "program": "our DFT code", "energy_above_hull_meV_per_atom": 0, "magnetic_order_without_4f_moments": "none"}, "notes_on_the_results": {"notes": ["The remaining notes are on the crystal's structure and ground state.", "Learned potentials relaxed some other structures of this formula and put them higher, and DFT didn't calculate them, so one may still be lower."]}, "run_times": {"this_property": ["Our DFT code, r²SCAN relaxation in a fixed cell for the elastic constants, 4 runs (16 atoms, 60 k-points): from 13 s (4 steps) to 25 s (5 steps) on 16 vCPUs, summing to 82 s.", "Our DFT code, r²SCAN relaxation in a fixed cell for the elastic constants, 3 runs (16 atoms, 60 k-points): from 31 s (5 steps) to 32 s (1 step) on 4 vCPUs, summing to 95 s.", "Our DFT code, r²SCAN relaxation in a fixed cell for the elastic constants, 2 runs (16 atoms, 60 k-points): 4 s (4 steps) and 4 s (5 steps) on one H100 GPU.", "Together these used 28 vCPU-minutes and 8 s of an H100."]}}